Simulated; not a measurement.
{"property": "XPS core-level shifts at a defect", "host": "α-quartz SiO₂", "formula": "SiO2", "space_group": "P3_221", "defect": "Sn on a site of Si next to a vacancy of Si", "symbol": "Sn_Si–v_Si(0)", "charge": 0, "series": ["Core-level shifts of Sn in α-quartz SiO₂", "Core-level shifts of the host's atoms around a guest on a site of Si next to a vacancy of Si in α-quartz SiO₂"], "method": "Every value is calculated by DFT, and not measured, in the plane-wave PAW program VASP 6.6.1. The cell has 144 sites, on a lattice from r²SCAN in our DFT code, with one mean-value k-point, a cutoff of 410 eV and the PAW files O, Si_GW and Sn_d. The start is the lowest state of this charge in an earlier search of many sites, shapes and spins, in r²SCAN and HSE06. Its relaxation is in the meta-GGA r²SCAN, as a closed shell. That state's bonds, charges and core levels are used to choose at most three atoms, within 5.5 Å of the defect. On that structure, r²SCAN, the screened hybrid HSE06 and the GGA PBEsol give each one's binding energy as the difference of two total energies (ΔSCF), without and with a whole core hole. Its electron leaves the cell, the valence electrons relax, and the atoms and the other core electrons are held. The hole has no spin, and there is no spin–orbit coupling. Such an energy holds a constant of the PAW file, so only its shift is given, from a reference in the same supercell. Our own code aligns each cell with the perfect one by its far atoms' core levels, and takes out the potential of a charged defect's images, as Kumagai and Oba's point charges (Phys. Rev. B 89, 195205) in the crystal's calculated static permittivity. Bader charges are from critic2, with the smooth valence density summed in the whole density's basins, so they can differ from all-electron ones. The warm-ups start from neutral atoms' density, which in a charged cell draws a harmless warning from VASP's mixer (BRMIX).", "definitions": "A positive shift is to a higher binding energy. It's that between two peaks of one sample, with one Fermi level, in the limit of few defects. A defect that moves the Fermi level also moves all the peaks together, which isn't counted. A charged defect's own potential is counted, with no screening by free carriers or by a nearby defect of the other sign. The initial-state part is from the Kohn–Sham core level in the ground state, and the screening part is the rest, which is negative where the electrons screen the hole better than at the reference. The final state is the one that an SCF with a closed shell reached, and there are no satellites, widths or intensities. Few atoms lie beside a dilute defect, so a shift doesn't show that its peak could be seen. A small v is a vacancy.", "lab_check": "This method missed its lab check, whose mark was a mean miss of 25%. On 36 shifts of a host's atom with one or two known bonds changed, r²SCAN's mean miss was 0.63 eV, or 56% of the measured shifts' mean size (59% in HSE06 and 52% in PBEsol). Of the 34 that were measured at 0.3 eV or more, it gave 33 the right sign and 1 almost no shift, but it gave the smaller shift of Si–H in silicon the wrong sign. All are lines of O, C, Si, Ge or As, so no metal's line was checked, and none was measured at a lone defect in a bulk crystal. They are of the same bond at a surface, at an interface or in a film, where its strain, screening and charge differ. Our shift was too large in 13 of the 14 where our defect was charged (mostly O–H), and too small in 15 of the 22 where it was neutral. On 6 shifts between two forms of a guest, mostly in heavily doped or implanted samples, r²SCAN's mean miss was 2.55 eV (89%), with every sign right. Most of that miss is from two shifts in SiO₂ between forms of opposite charge, which it made about 2.5 times too large.", "known_error": "In our tests in r²SCAN, a cell about twice as large moved 35 shifts at 16 charged defects by a mean 0.02 eV (1.5% of their mean size) and at most 0.08, and 12 shifts at 6 neutral ones by a mean 0.04 eV (6%) and at most 0.15, at a deep defect in silicon. A cutoff of 600 eV with harder PAW files for the light elements moved 20 shifts by a mean 0.01 eV (0.7%). Like atoms' core levels in the perfect cells differ by up to 0.04 eV, and mostly by under 0.01, so a shift of under 0.1 eV means little. Searching 61 defects again, with three times the random moves, found a lower state at 7 of their 183 stable charges (4%).", "lines": [{"line": "Sn 3d", "atom": "Sn2", "which": "the defect's own Sn", "neighbours_in_r²SCAN": "4 O at 1.91 to 2.02 Å", "Bader_charge_in_r²SCAN_e": 2.54, "against": "the line of Sn_Si(0) in the same crystal", "shift_eV": {"r²SCAN": 0.16, "HSE06": 0.3, "PBEsol": 0.05}, "agreement_between_methods": "The three methods don't settle the sign, as at least one is within 0.1 eV of zero. They span 0.25 eV, or 147% of their mean size.", "parts_in_r²SCAN_eV": {"initial_state": 0.45, "screening": -0.29}, "alignment_and_images_included_in_r²SCAN_eV": -0.08, "reference_sites_in_r²SCAN": [{"neighbours": "4 O at 1.91 to 1.92 Å", "Bader_charge_e": 2.53}]}, {"line": "O 1s", "atom": "O1", "which": "part of the defect itself, on no site of O's own or sharing one", "neighbours_in_r²SCAN": "2 O at 1.44 to 1.48 Å", "Bader_charge_in_r²SCAN_e": -0.1, "against": "the line of O in the perfect crystal", "note": "With the hole the lowest empty level lies only 0.12 eV in r²SCAN and 0.05 eV in PBEsol above the highest filled one, at this k-point, and the far atoms feel only part of the charge that they do of a hole in the perfect crystal (65% in PBEsol). So some charge may have fallen towards that hole, or another final state may lie close by, and this shift is less sure.", "shift_eV": {"r²SCAN": 3.68, "HSE06": 3.97, "PBEsol": 3.55}, "agreement_between_methods": "The three methods agree on the sign. They span 0.42 eV, or 11% of their mean size.", "parts_in_r²SCAN_eV": {"initial_state": 5.0, "screening": -1.32}, "alignment_and_images_included_in_r²SCAN_eV": 0.0, "reference_sites_in_r²SCAN": [{"neighbours": "2 Si at 1.61 to 1.62 Å", "Bader_charge_e": -1.62}]}, {"line": "O 1s", "atom": "O6", "which": "of the O at and around the defect, the one with the largest negative initial-state shift, which is on or near a site of its own, 1.9 Å from the nearest part of the defect", "neighbours_in_r²SCAN": "1 Si at 1.58 Å and 1 Sn at 1.91 Å", "Bader_charge_in_r²SCAN_e": -1.46, "against": "the line of O in the perfect crystal", "shift_eV": {"r²SCAN": -1.12, "HSE06": -1.09, "PBEsol": -1.08}, "agreement_between_methods": "The three methods agree on the sign. They span 0.04 eV, or 4% of their mean size.", "parts_in_r²SCAN_eV": {"initial_state": -0.57, "screening": -0.55}, "alignment_and_images_included_in_r²SCAN_eV": 0.0, "reference_sites_in_r²SCAN": [{"neighbours": "2 Si at 1.61 to 1.62 Å", "Bader_charge_e": -1.62}]}], "structure_in_r²SCAN": {"shape": "One O lies between the sites, with 2 O at 1.44 to 1.48 Å. One Sn lies 0.85 Å from a 4-fold site of Si, with 4 O at 1.91 to 2.02 Å. A 4-fold site of Si is empty, 1.23 Å from the O and 2.30 Å from the Sn. A 2-fold site of O is empty, 1.56 Å from the O and 1.12 Å from the Sn. The two empty sites are 1.62 Å apart. Those two atoms are 2.60 Å apart.", "largest_force_eV_per_Å": 0.03, "triplet_above_the_closed_shell_at_this_structure_and_k_point_eV": 3.06, "nearest_and_most_shifted_atoms": {"columns": "atom, x, y and z (Å from the defect's middle), Bader charge (e), and initial-state shift (eV; O 1s, Si 2p and Sn 3d) from its own site in the perfect crystal, or for one of the defect's own atoms from its reference", "rows": ["O1 0.936 0.711 0.233 -0.10 +5.00", "Sn2 -1.300 -0.426 -0.467 +2.54 +0.45", "O3 1.874 -0.395 -0.064 -0.77 +2.05", "O4 0.785 0.808 1.663 -0.75 +2.34", "O5 -0.350 -1.629 0.849 -1.40 -0.36", "O6 -2.934 -0.765 0.470 -1.46 -0.57", "O7 -1.506 -1.409 -2.122 -1.43 -0.32", "O8 -1.846 1.226 -1.499 -1.44 -0.29", "Si9 1.795 1.944 2.448 +3.21 +0.53", "Si10 3.126 0.018 -1.144 +3.21 +0.45", "O11 2.718 2.533 1.286 -1.61 +0.33", "O12 2.701 1.391 -1.842 -1.61 +0.27", "Si13 -0.806 -2.303 2.265 +3.22 -0.06", "O14 -0.305 3.576 0.077 -1.61 +0.14", "O15 0.757 0.642 -3.487 -1.62 +0.20", "Si16 -0.687 -2.506 -2.942 +3.23 -0.39", "Si17 -4.413 -0.326 0.830 +3.23 -0.45", "O18 0.912 3.057 3.205 -1.61 +0.39"]}, "references": {"Sn_Si(0)": "One Sn lies on a 4-fold site of Si, with 4 O at 1.91 to 1.92 Å."}, "primitive_cell_Å": ["4.9192 0.0000 0.0000", "-2.4596 4.2602 0.0000", "0.0000 0.0000 5.4160"], "supercell_matrix": [[-2, 1, 0], [-2, -3, 0], [2, 1, 2]], "nearest_image_Å": 13}, "run_times": ["r²SCAN relaxation in VASP, with core levels and a triplet's single point (143 atoms): 779 s on 16 vCPUs (AMD EPYC).", "r²SCAN relaxation of the perfect cell in VASP, with core levels and Bader charges (144 atoms): 271 s on 16 vCPUs (Intel Xeon).", "r²SCAN relaxation in VASP, with core levels, a triplet's single point and Bader charges (144 atoms): 1,082 s on 16 vCPUs (AMD EPYC).", "r²SCAN single point in VASP, and its Bader charges in critic2, 3 runs (143 to 144 atoms): 169 to 197 s each on 16 vCPUs (AMD EPYC, Intel Xeon).", "r²SCAN single points without a core hole and with each, in VASP, from a semilocal warm-up, 3 runs (143 to 144 atoms): 248 to 1,262 s each on 16 vCPUs (AMD EPYC).", "HSE06 single point without a core hole, in VASP, from a semilocal warm-up, 3 runs (143 to 144 atoms): 608 to 685 s each on 16 vCPUs (AMD EPYC, Intel Xeon).", "HSE06 single point with a core hole, in VASP, from a semilocal warm-up, 5 runs (143 to 144 atoms): 607 to 1,456 s each on 16 vCPUs (AMD EPYC, Intel Xeon).", "PBEsol single points without a core hole and with each, in VASP, from a semilocal warm-up, 3 runs (143 to 144 atoms): 157 to 260 s each on 16 vCPUs (AMD EPYC).", "PBEsol single point without a core hole, in VASP, from a semilocal warm-up (144 atoms): 74 s on 16 vCPUs (Intel Xeon)."]}